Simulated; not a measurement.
{"formula": "Co2MnFe3(PO4)6", "space_group": "R3", "property": "band gap", "method": {"name": "HSE06, without phonons or spin–orbit coupling", "program": "dft", "known_error": "In our tests on 44 magnetic insulators of 3d metals, HSE06 missed the measured gap, mostly an edge of absorption, by 0.7 eV on average, and was usually too wide."}, "notes": ["Coordinates of k are in the reciprocal axes of the conventional cell.", "The remaining notes are on the crystal's structure and ground state.", "r²SCAN+U can choose the wrong magnetic order, or give one to a crystal that really has none."], "caution": "The crystal's structure or ground state is in some doubt; see the notes after the results.", "values": {"band_gap_eV": 1.64, "gap_type": "direct", "valence_top_at": "zone-boundary point k = (0.5, 0, 0.5)", "conduction_bottom_at": "zone-boundary point k = (0.5, 0, 0.5)", "least_direct_gap_eV": 1.64, "sizes_of_the_largest_moments_within_atomic_spheres_μB": {"Fe": 4.03, "Co": 3.16, "Mn": 2.54}}, "structure": {"cell": {"a": 8.514, "c": 20.249}, "sites": [["Co", "3a", 0, 0, -0.0013], ["Co", "3a", 0, 0, 0.4979], ["Mn", "3a", 0, 0, 0.6407], ["Fe", "3a", 0, 0, 0.1449], ["Fe", "3a", 0, 0, 0.3565], ["Fe", "3a", 0, 0, 0.8537], ["P", "9b", 0.0016, 0.2981, 0.2518], ["P", "9b", 0.0037, 0.7099, 0.7473], ["O", "9b", 0.012, 0.1778, 0.927], ["O", "9b", 0.0091, 0.2032, 0.3131], ["O", "9b", 0.0239, 0.817, 0.8092], ["O", "9b", 0.0176, 0.8299, 0.4242], ["O", "9b", 0.1322, 0.4671, 0.8556], ["O", "9b", 0.1476, 0.6727, 0.3521], ["O", "9b", 0.1723, 0.6869, 0.7357], ["O", "9b", 0.1693, 0.4934, 0.2435]], "relaxed_in": "r²SCAN+U (U = 2.3 eV on Co, 1.7 eV on Mn and 2.5 eV on Fe)", "starting_structure": "a calculated one from the Materials Project"}, "ground_state": {"method": "r²SCAN+U", "program": "dft", "energy_above_hull_meV_per_atom": 41, "band_gap_eV": 0.65, "magnetic_order": "ferrimagnetic", "kind_of_order_is_decided_in_this_method": false}, "notes_on_the_results": {"notes": ["Both edges belong to the minority spin.", "The conduction bands are as low at Γ, to within 0.01 eV.", "The remaining notes are on the crystal's structure and ground state.", "The magnetic order is undecided, since the runs disagree on how the lowest states rank.", "Against the structure on which the magnetic orders were first compared, the lowest one's relaxation strains the crystal by up to 1.0% and shifts atoms by up to 0.09 Å."]}, "run_times": {"this_property": ["HSE06 single point with band energies (36 atoms, 3×3×3 k-mesh, bands at 7 k-points, spin-polarised): 4.5 min on 32 vCPUs (AMD EPYC)."]}}